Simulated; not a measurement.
{"formula": "ThU8O18", "space_group": "P-1", "property": "electric field gradients and quadrupole couplings", "method": {"name": "r²SCAN+U (U = 1 eV on uranium)", "program": "dft", "known_error": "In our tests on 74 crystals, none a known magnet or with a U, 83 quadrupole couplings lay typically 10% from the measured ones, but small ones can be far off, and in four salts with nearly degenerate d orbitals Fe's Mössbauer splittings were mostly 1.6 to 3 times too large."}, "notes": ["The gradients are for atoms at rest. Vzz is the tensor's principal value of largest size. A coupling is the size of eQVzz/h, for the isotope's tabulated quadrupole moment Q (Stone, IAEA, INDC(NDS)-0833, 2021). A site's number counts its element's sites in the structure's order.", "Spin–orbit coupling is left out, which can move the gradients at and beside Th and U. In our tests it moved some heavy elements' by next to nothing, and Bi's in Bi₂Se₃ by over half.", "We haven't compared a gradient at Th with measurement, so the known error doesn't cover it.", "The gradients are those of the magnetic state, whose order, uneven filling of the orbitals or slight distortion can give a site a gradient or an asymmetry that the structure's symmetry forbids. Where it makes a site's atoms differ, the largest is given. An NQR line leaves out the hyperfine field of that order, which would split it.", "The remaining notes are on the crystal's structure and ground state.", "The ground state's moments on uranium are the spins alone, without the orbital moments that spin–orbit coupling brings. The real moments on uranium, and their order, may be quite different, or they may vanish.", "In our tests on UO₂, CeO₂ and CeF₃, the gap in r²SCAN+U was about 1 to 3 eV too narrow (against the measured gaps in Chen and Kaltsoyannis, J. Phys. Chem. C 126, 11426, 2022; Lukens et al., Chemical Science, 2023; and Itoh et al., Journal of Luminescence, 2009).", "With spin–orbit coupling a gap in r²SCAN+U is usually too narrow, so it needn't be nearer the real one than the gap without.", "r²SCAN+U can choose the wrong magnetic order, or give one to a crystal that really has none."], "caution": "Some of these results are doubtful; see the notes after them.", "values": {"sites": {"Th": {"Vzz_1e21_V_per_m2": 11.9, "asymmetry": 0.66, "isotope": "229Th", "quadrupole_coupling_size_MHz": 897, "highest_NQR_line_MHz": 251}, "U1": {"Vzz_1e21_V_per_m2": null}, "U2": {"Vzz_1e21_V_per_m2": null}, "U3": {"Vzz_1e21_V_per_m2": null}, "U4": {"Vzz_1e21_V_per_m2": null}, "O1": {"Vzz_1e21_V_per_m2": -0.73, "asymmetry": 0.75, "Vzz_axis": "at 31° to its shortest bond (to U)", "isotope": "17O", "quadrupole_coupling_size_MHz": 0.449, "highest_NQR_line_MHz": 0.124}, "O2": {"Vzz_1e21_V_per_m2": -0.84, "asymmetry": 0.57, "Vzz_axis": "towards a neighbouring Th", "isotope": "17O", "quadrupole_coupling_size_MHz": 0.522, "highest_NQR_line_MHz": 0.148}, "O3": {"Vzz_1e21_V_per_m2": 0.58, "asymmetry": 0.32, "Vzz_axis": "at 79° to its shortest bond (to U)", "isotope": "17O", "quadrupole_coupling_size_MHz": 0.36, "highest_NQR_line_MHz": 0.106}, "O4": {"Vzz_1e21_V_per_m2": -0.69, "asymmetry": 0.67, "Vzz_axis": "at 30° to its shortest bond (to U)", "isotope": "17O", "quadrupole_coupling_size_MHz": 0.429, "highest_NQR_line_MHz": 0.12}, "O5": {"Vzz_1e21_V_per_m2": -0.88, "asymmetry": 0.98, "isotope": "17O", "quadrupole_coupling_size_MHz": 0.544, "highest_NQR_line_MHz": 0.144}, "O6": {"Vzz_1e21_V_per_m2": 0.55, "asymmetry": 0.73, "Vzz_axis": "at 88° to its shortest bond (to U)", "isotope": "17O", "quadrupole_coupling_size_MHz": 0.341, "highest_NQR_line_MHz": 0.094}, "O7": {"Vzz_1e21_V_per_m2": -0.82, "asymmetry": 0.64, "Vzz_axis": "at 18° to its shortest bond (to U)", "isotope": "17O", "quadrupole_coupling_size_MHz": 0.509, "highest_NQR_line_MHz": 0.143}, "O8": {"Vzz_1e21_V_per_m2": 0.64, "asymmetry": 0.3, "Vzz_axis": "at 85° to its shortest bond (to U)", "isotope": "17O", "quadrupole_coupling_size_MHz": 0.394, "highest_NQR_line_MHz": 0.116}, "O9": {"Vzz_1e21_V_per_m2": -0.5, "asymmetry": 1.0, "isotope": "17O", "quadrupole_coupling_size_MHz": 0.312, "highest_NQR_line_MHz": 0.083}}}, "structure": {"cell": {"a": 6.681, "b": 6.733, "c": 8.716, "alpha": 82.91, "beta": 75.84, "gamma": 80.73}, "sites": [["Th", "1a", 0, 0, 0], ["U", "2i", 0.1136, 0.2225, 0.5546], ["U", "2i", 0.2228, 0.4438, 0.1127], ["U", "2i", 0.3349, 0.6657, 0.666], ["U", "2i", 0.4443, 0.8879, 0.2256], ["O", "2i", 0.0406, 0.5495, 0.6356], ["O", "2i", 0.0769, 0.6659, 0.9169], ["O", "2i", 0.1403, 0.7761, 0.2004], ["O", "2i", 0.1932, 0.895, 0.4821], ["O", "2i", 0.2582, 0.0027, 0.7578], ["O", "2i", 0.3126, 0.1176, 0.0378], ["O", "2i", 0.3556, 0.2286, 0.3181], ["O", "2i", 0.4282, 0.3292, 0.5887], ["O", "2i", 0.4723, 0.4539, 0.8605]], "relaxed_in": "r²SCAN+U (U = 1 eV on uranium)", "starting_structure": "a calculated one from the Materials Project"}, "ground_state": {"method": "r²SCAN+U", "program": "dft", "energy_above_hull_meV_per_atom": 11, "magnetic_order": "antiferromagnetic", "kind_of_order_is_decided_in_this_method": false}, "notes_on_the_results": {"notes": ["In 10²¹ V/m², Vzz comes out as −10.6 (asymmetry 0.67) at U1, +8.42 (asymmetry 0.83) at U2, +9.24 (asymmetry 0.43) at U3 and −16.5 (asymmetry 0.46) at U4. That isn't given as a value, since the f shell may be partly filled, and this calculation can't be relied on for which of its orbitals are filled.", "By Löwdin's projections, O2's p orbital along the axis of Vzz holds 1.63 electrons, and the two across it 1.62 each on average; O5's p orbital along the axis of Vzz holds 1.62 electrons, and the two across it 1.62 each on average; O7's p orbital along the axis of Vzz holds 1.62 electrons, and the two across it 1.61 each on average. These counts move charge from anions to cations, so they compare only between sites with like neighbours, and to about 0.03 electron. In our tests an imbalance of under 0.2 electron followed the gradient poorly.", "Where the asymmetry is near 1, Vzz's sign and axis say little.", "The remaining notes are on the crystal's structure and ground state.", "The magnetic order is undecided, since the lowest states are too close to rank with confidence.", "The gap depends on the order: in r²SCAN+U and on the same k-points, another state, with a net moment of 16.0 μB per formula unit, has a gap that is 0.20 eV narrower.", "The electrons with a U may settle in several states, and this is the lowest that a search found in this cell."]}, "run_times": {"this_property": ["r²SCAN+U single point with electric field gradients (27 atoms, 144 k-points, spin-polarised): 3.4 min on 16 vCPUs (AMD EPYC).", "r²SCAN+U single point (27 atoms, 144 k-points, spin-polarised): 3.4 min on 16 vCPUs (AMD EPYC).", "Together these used 1.8 vCPU-hours."]}}